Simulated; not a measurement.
{"formula": "Ni4SnAs3", "space_group": "Imm2", "property": "core-level shift in X-ray photoemission", "of": {"line": "Ni 2p", "reference": "NiAl, in space group 221"}, "method": {"name": "r²SCAN without spin–orbit coupling, with a core electron lifted to the Fermi level on one atom in a supercell of 64 atoms, and the valence electrons relaxed (ΔSCF). Our own script subtracts the reference crystal's result", "program": "VASP 6.6.1", "known_error": "In our tests on 43 lines of metals it missed the measured shifts by 0.3 eV on average, and Pd's and Pt's in intermetallics were about 0.6 too high."}, "notes": ["The sites of Ni are numbered as the structure lists them, and a value without a site is the mean over its atoms.", "A positive shift is a higher binding energy than the reference's. The initial-state part is from the level's depth in the ground state, and the screening part is positive where the hole is screened less well than in the reference. Satellites, vibrations and surfaces are left out.", "The level's depth is from the crystal's own cell, and the screening part from two runs of the supercell with the same settings, with the hole and without. There the hole's atom is a species of its own, and the others may have softer PAW files.", "The reference was calculated at its measured structure."], "structure": {"cell": {"a": 3.649, "b": 10.171, "c": 6.341}, "sites": [["Ni", "4d", 0, 0.124, 0], ["Ni", "4d", 0, 0.3661, 0.0488], ["Sn", "2a", 0, 0, 0.3594], ["As", "2b", 0, 0.5, 0.3512], ["As", "4d", 0, 0.2654, 0.6913]], "relaxed_in": "r²SCAN", "starting_structure": "a calculated one, made by putting other elements into a structure from the Materials Project or the Crystallography Open Database and relaxing it with the learned potential PET-OMat"}, "values": {"binding_energy_from_the_fermi_level_eV": 852.76, "binding_energy_shift_eV": -0.04, "initial_state_part_eV": 0.09, "screening_part_eV": -0.12, "binding_energy_from_the_fermi_level_by_site_eV": {"Ni1": 852.75, "Ni2": 852.78}, "binding_energy_shift_by_site_eV": {"Ni1": -0.05, "Ni2": -0.02}, "initial_state_part_by_site_eV": {"Ni1": 0.12, "Ni2": 0.05}, "screening_part_by_site_eV": {"Ni1": -0.17, "Ni2": -0.07}, "counted_from": "the Fermi level", "reference_counted_from": "the Fermi level"}, "ground_state": {"method": "r²SCAN", "program": "our DFT code", "energy_above_hull_meV_per_atom": 11, "magnetic_order": "none"}, "run_times": {"this_property": ["VASP, r²SCAN ground state with its core levels, 2 runs: 33 s (2 atoms, 8,788 k-points) and 3.5 min (8 atoms, 864 k-points) on 16 vCPUs.", "VASP, r²SCAN ΔSCF core-level binding energy from a ground state and a core-hole run, 3 runs: from 3.7 min (32 atoms, 4×4×4 k-mesh) to 38 min (64 atoms, 32 k-points) on 16 vCPUs (AMD EPYC), summing to 71 min.", "Together these used 20 vCPU-hours.", "Its runs, timed or not, include those on its reference."]}}